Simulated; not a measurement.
{"material": "amorphous Sr₀.₈Al₀.₂O₁.₁ on 4H-SiC", "family": "amorphous insulators on GaN and silicon carbide", "design": {"channel": "4H-SiC", "host": "Sr", "guest": "Al", "share": 0.2, "nitrogen": 0}, "what": "one periodic stack of amorphous Sr₀.₈Al₀.₂O₁.₁ and 4H-SiC(0001), with two interfaces", "formula": "Al10Sr40C120H24O67Si120", "method": "Quenched from the melt with the learned potential PET-MAD, and partly relaxed in r²SCAN with the channel's inner planes held. The barriers use this stack's line-up, HSE06 edges for the channel, and dielectric-dependent PBE0 edges for the vibrating glass. The channel is two mirrored halves, whose backs are capped with hydrogen and face each other across a gap.", "check_against_measurements": {"summary": "Barriers for holes were compared with 18 photoemission values from three groups, mostly of simple oxides on GaN. A change of insulator within one group's values was 0.63 eV off, against 1.03 eV for predicting no change, but among the metal oxides alone it was hardly better than predicting no change. Barriers for electrons failed the same check (1.6 eV off, no better than no change), and oxynitrides, the interface's own dipole and the other properties are unchecked.", "properties": {"barrier for holes": {"bar": "missed, with an error in a change of 0.63 eV, where 0.5 was allowed and predicting no change gives 1.03", "least_change_taken_as_resolved": "0.65 eV"}}, "failed": {"barrier for electrons": "an error in a change of 1.63 eV, against a bar of 0.50 and 1.60 for predicting no change"}}, "known_limit": "Against 12 measured cases on GaN and SiC, ten of this method's conduction edges were within about 0.8 eV, as often high as low. MgO's was about 3 eV too low, and that of an oxide of Al and Ti 1.5 eV too high. So a change in the barrier for electrons between insulators was no better than predicting none.", "caveats": ["By our own rule, a cell is partly crystallised if its cations' strongest Bragg peak is over half a perfect crystal's. Glassy ones have 0.15 to 0.4 of it, and some lie between.", "The hybrid's gaps of these glasses can miss those of real films by about 2 eV either way. Silica's is 9.9 eV against a measured 8.9 (Afanas'ev and Stesmans, 2000), and MgO's barriers on GaN are 2.3 eV for holes and 0.1 for electrons, against a measured 1.2 and 2.8 (Supardan and colleagues, 2019)."], "quench_ps": 13.8, "partly_crystallised": false, "strongest_bragg_peak_of_the_cations": 0.261, "barriers_ev": {"electrons": 0.336, "holes": 1.499}, "r2scan_gap_at_one_k_point_ev": 1.701, "largest_force_left_ev_angstrom": 0.129, "structure_from_learned_potential": {"lattice_angstrom": [[9.228, 5.328, 0.0], [-9.228, 5.328, 0.0], [0.0, 0.0, 51.216]], "sites_fractional": [["Si", 0.0031, 0.4989, 0.5366], ["Si", 0.1684, 0.8352, 0.5373], ["Si", 0.0047, 0.0032, 0.5371], ["Si", 0.1686, 0.3323, 0.5338], ["Si", 0.3327, 0.6661, 0.5339], ["Si", 0.341, 0.1716, 0.5357], ["Si", 0.4985, 0.5014, 0.5347], ["Si", 0.6658, 0.8338, 0.5289], ["Si", 0.4984, 0.0015, 0.5356], ["Si", 0.6712, 0.3425, 0.5367], ["Si", 0.8333, 0.6709, 0.5365], ["Si", 0.8295, 0.1654, 0.5369], ["C", 0.1675, 0.6682, 0.5233], ["C", 0.3332, 0.0005, 0.523], ["C", 0.1693, 0.1664, 0.523], ["C", 0.3336, 0.5008, 0.5217], ["C", 0.4991, 0.8347, 0.5222], ["C", 0.5044, 0.3392, 0.5228], ["C", 0.6656, 0.6662, 0.5223], ["C", 0.8354, 0.0016, 0.5233], ["C", 0.6665, 0.17, 0.5238], ["C", 0.838, 0.5052, 0.5236], ["C", 0.0014, 0.8358, 0.524], ["C", 0.9985, 0.33, 0.5233], ["Si", 0.166, 0.6669, 0.4864], ["Si", 0.3329, 0.0001, 0.4864], ["Si", 0.1671, 0.1659, 0.4862], ["Si", 0.333, 0.4996, 0.4854], ["Si", 0.4992, 0.8337, 0.4851], ["Si", 0.5008, 0.3341, 0.4862], ["Si", 0.6666, 0.6657, 0.4853], ["Si", 0.8346, 0.0011, 0.4858], ["Si", 0.6667, 0.1681, 0.4867], ["Si", 0.8345, 0.5011, 0.4867], ["Si", 0.0009, 0.8338, 0.4868], ["Si", 0.999, 0.3327, 0.4864], ["C", 0.1667, 0.5, 0.4737], ["C", 0.3333, 0.8333, 0.4737], ["C", 0.1667, 1.0, 0.4737], ["C", 0.3333, 0.3333, 0.4737], ["C", 0.5, 0.6667, 0.4737], ["C", 0.5, 0.1667, 0.4737], ["C", 0.6667, 0.5, 0.4737], ["C", 0.8333, 0.8333, 0.4737], ["C", 0.6667, 1.0, 0.4737], ["C", 0.8333, 0.3333, 0.4737], ["C", 0.0, 0.6667, 0.4737], ["C", 0.0, 0.1667, 0.4737], ["Si", 0.1667, 0.5, 0.4367], ["Si", 0.3333, 0.8333, 0.4367], ["Si", 0.1667, 1.0, 0.4367], ["Si", 0.3333, 0.3333, 0.4367], ["Si", 0.5, 0.6667, 0.4367], ["Si", 0.5, 0.1667, 0.4367], ["Si", 0.6667, 0.5, 0.4367], ["Si", 0.8333, 0.8333, 0.4367], ["Si", 0.6667, 1.0, 0.4367], ["Si", 0.8333, 0.3333, 0.4367], ["Si", 0.0, 0.6667, 0.4367], ["Si", 0.0, 0.1667, 0.4367], ["C", 0.1667, 0.6667, 0.4244], ["C", 0.3333, 0.0, 0.4244], ["C", 0.1667, 0.1667, 0.4244], ["C", 0.3333, 0.5, 0.4244], ["C", 0.5, 0.8333, 0.4244], ["C", 0.5, 0.3333, 0.4244], ["C", 0.6667, 0.6667, 0.4244], ["C", 0.8333, 0.0, 0.4244], ["C", 0.6667, 0.1667, 0.4244], ["C", 0.8333, 0.5, 0.4244], ["C", 0.0, 0.8333, 0.4244], ["C", 0.0, 0.3333, 0.4244], ["Si", 0.1667, 0.6667, 0.3876], ["Si", 0.3333, 0.0, 0.3876], ["Si", 0.1667, 0.1667, 0.3876], ["Si", 0.3333, 0.5, 0.3876], ["Si", 0.5, 0.8333, 0.3876], ["Si", 0.5, 0.3333, 0.3876], ["Si", 0.6667, 0.6667, 0.3876], ["Si", 0.8333, 0.0, 0.3876], ["Si", 0.6667, 0.1667, 0.3876], ["Si", 0.8333, 0.5, 0.3876], ["Si", 0.0, 0.8333, 0.3876], ["Si", 0.0, 0.3333, 0.3876], ["C", 1.0, 0.5, 0.3754], ["C", 0.1667, 0.8333, 0.3754], ["C", 0.0, 0.0, 0.3754], ["C", 0.1667, 0.3333, 0.3754], ["C", 0.3333, 0.6667, 0.3754], ["C", 0.3333, 0.1667, 0.3754], ["C", 0.5, 0.5, 0.3754], ["C", 0.6667, 0.8333, 0.3754], ["C", 0.5, 1.0, 0.3754], ["C", 0.6667, 0.3333, 0.3754], ["C", 0.8333, 0.6667, 0.3754], ["C", 0.8333, 0.1667, 0.3754], ["Si", 1.0, 0.5, 0.3384], ["Si", 0.1667, 0.8333, 0.3384], ["Si", 0.0, 0.0, 0.3384], ["Si", 0.1667, 0.3333, 0.3384], ["Si", 0.3333, 0.6667, 0.3384], ["Si", 0.3333, 0.1667, 0.3384], ["Si", 0.5, 0.5, 0.3384], ["Si", 0.6667, 0.8333, 0.3384], ["Si", 0.5, 1.0, 0.3384], ["Si", 0.6667, 0.3333, 0.3384], ["Si", 0.8333, 0.6667, 0.3384], ["Si", 0.8333, 0.1667, 0.3384], ["C", 0.1667, 0.6667, 0.3261], ["C", 0.3333, 0.0, 0.3261], ["C", 0.1667, 0.1667, 0.3261], ["C", 0.3333, 0.5, 0.3261], ["C", 0.5, 0.8333, 0.3261], ["C", 0.5, 0.3333, 0.3261], ["C", 0.6667, 0.6667, 0.3261], ["C", 0.8333, 0.0, 0.3261], ["C", 0.6667, 0.1667, 0.3261], ["C", 0.8333, 0.5, 0.3261], ["C", 0.0, 0.8333, 0.3261], ["C", 0.0, 0.3333, 0.3261], ["H", 0.1667, 0.6667, 0.3052], ["H", 0.3333, 0.0, 0.3052], ["H", 0.1667, 0.1667, 0.3052], ["H", 0.3333, 0.5, 0.3052], ["H", 0.5, 0.8333, 0.3052], ["H", 0.5, 0.3333, 0.3052], ["H", 0.6667, 0.6667, 0.3052], ["H", 0.8333, 0.0, 0.3052], ["H", 0.6667, 0.1667, 0.3052], ["H", 0.8333, 0.5, 0.3052], ["H", 0.0, 0.8333, 0.3052], ["H", 0.0, 0.3333, 0.3052], ["Si", 0.0011, 0.5024, 0.9996], ["Si", 0.1643, 0.8311, 0.0084], ["Si", 0.0077, 0.9992, 0.9985], ["Si", 0.1683, 0.3363, 0.9986], ["Si", 0.3411, 0.6781, 0.9983], ["Si", 0.3317, 0.1695, 0.0085], ["Si", 0.4972, 0.5032, 0.998], ["Si", 0.6701, 0.8388, 0.9975], ["Si", 0.4982, 0.0062, 0.9979], ["Si", 0.6669, 0.3333, 0.9999], ["Si", 0.8306, 0.6618, 0.9987], ["Si", 0.8357, 0.1699, 0.9967], ["C", 0.1699, 0.6678, 0.013], ["C", 0.3314, 0.0008, 0.0133], ["C", 0.1653, 0.1687, 0.0131], ["C", 0.3335, 0.5047, 0.0114], ["C", 0.5047, 0.842, 0.0115], ["C", 0.4997, 0.3358, 0.0125], ["C", 0.6663, 0.6678, 0.011], ["C", 0.84, 0.0035, 0.0103], ["C", 0.6674, 0.167, 0.0114], ["C", 0.8331, 0.4997, 0.0125], ["C", 0.997, 0.8304, 0.0128], ["C", 0.0009, 0.3347, 0.0114], ["Si", 0.1671, 0.6655, 0.05], ["Si", 0.3342, 1.0, 0.0508], ["Si", 0.1652, 0.1675, 0.05], ["Si", 0.3338, 0.5017, 0.0483], ["Si", 0.502, 0.8352, 0.0483], ["Si", 0.5008, 0.3351, 0.0498], ["Si", 0.666, 0.667, 0.0482], ["Si", 0.8341, 0.0009, 0.0478], ["Si", 0.668, 0.1662, 0.0483], ["Si", 0.8331, 0.4994, 0.0489], ["Si", 0.9977, 0.8323, 0.0499], ["Si", 0.9994, 0.3331, 0.0483], ["C", 0.1667, 0.5, 0.0613], ["C", 0.3333, 0.8333, 0.0613], ["C", 0.1667, 1.0, 0.0613], ["C", 0.3333, 0.3333, 0.0613], ["C", 0.5, 0.6667, 0.0613], ["C", 0.5, 0.1667, 0.0613], ["C", 0.6667, 0.5, 0.0613], ["C", 0.8333, 0.8333, 0.0613], ["C", 0.6667, 1.0, 0.0613], ["C", 0.8333, 0.3333, 0.0613], ["C", 0.0, 0.6667, 0.0613], ["C", 0.0, 0.1667, 0.0613], ["Si", 0.1667, 0.5, 0.0983], ["Si", 0.3333, 0.8333, 0.0983], ["Si", 0.1667, 1.0, 0.0983], ["Si", 0.3333, 0.3333, 0.0983], ["Si", 0.5, 0.6667, 0.0983], ["Si", 0.5, 0.1667, 0.0983], ["Si", 0.6667, 0.5, 0.0983], ["Si", 0.8333, 0.8333, 0.0983], ["Si", 0.6667, 1.0, 0.0983], ["Si", 0.8333, 0.3333, 0.0983], ["Si", 0.0, 0.6667, 0.0983], ["Si", 0.0, 0.1667, 0.0983], ["C", 0.1667, 0.6667, 0.1106], ["C", 0.3333, 0.0, 0.1106], ["C", 0.1667, 0.1667, 0.1106], ["C", 0.3333, 0.5, 0.1106], ["C", 0.5, 0.8333, 0.1106], ["C", 0.5, 0.3333, 0.1106], ["C", 0.6667, 0.6667, 0.1106], ["C", 0.8333, 0.0, 0.1106], ["C", 0.6667, 0.1667, 0.1106], ["C", 0.8333, 0.5, 0.1106], ["C", 0.0, 0.8333, 0.1106], ["C", 0.0, 0.3333, 0.1106], ["Si", 0.1667, 0.6667, 0.1475], ["Si", 0.3333, 0.0, 0.1475], ["Si", 0.1667, 0.1667, 0.1475], ["Si", 0.3333, 0.5, 0.1475], ["Si", 0.5, 0.8333, 0.1475], ["Si", 0.5, 0.3333, 0.1475], ["Si", 0.6667, 0.6667, 0.1475], ["Si", 0.8333, 0.0, 0.1475], ["Si", 0.6667, 0.1667, 0.1475], ["Si", 0.8333, 0.5, 0.1475], ["Si", 0.0, 0.8333, 0.1475], ["Si", 0.0, 0.3333, 0.1475], ["C", 1.0, 0.5, 0.1597], ["C", 0.1667, 0.8333, 0.1597], ["C", 0.0, 0.0, 0.1597], ["C", 0.1667, 0.3333, 0.1597], ["C", 0.3333, 0.6667, 0.1597], ["C", 0.3333, 0.1667, 0.1597], ["C", 0.5, 0.5, 0.1597], ["C", 0.6667, 0.8333, 0.1597], ["C", 0.5, 1.0, 0.1597], ["C", 0.6667, 0.3333, 0.1597], ["C", 0.8333, 0.6667, 0.1597], ["C", 0.8333, 0.1667, 0.1597], ["Si", 1.0, 0.5, 0.1966], ["Si", 0.1667, 0.8333, 0.1966], ["Si", 0.0, 0.0, 0.1966], ["Si", 0.1667, 0.3333, 0.1966], ["Si", 0.3333, 0.6667, 0.1966], ["Si", 0.3333, 0.1667, 0.1966], ["Si", 0.5, 0.5, 0.1966], ["Si", 0.6667, 0.8333, 0.1966], ["Si", 0.5, 1.0, 0.1966], ["Si", 0.6667, 0.3333, 0.1966], ["Si", 0.8333, 0.6667, 0.1966], ["Si", 0.8333, 0.1667, 0.1966], ["C", 0.1667, 0.6667, 0.209], ["C", 0.3333, 0.0, 0.209], ["C", 0.1667, 0.1667, 0.209], ["C", 0.3333, 0.5, 0.209], ["C", 0.5, 0.8333, 0.209], ["C", 0.5, 0.3333, 0.209], ["C", 0.6667, 0.6667, 0.209], ["C", 0.8333, 0.0, 0.209], ["C", 0.6667, 0.1667, 0.209], ["C", 0.8333, 0.5, 0.209], ["C", 0.0, 0.8333, 0.209], ["C", 0.0, 0.3333, 0.209], ["H", 0.1667, 0.6667, 0.2299], ["H", 0.3333, 0.0, 0.2299], ["H", 0.1667, 0.1667, 0.2299], ["H", 0.3333, 0.5, 0.2299], ["H", 0.5, 0.8333, 0.2299], ["H", 0.5, 0.3333, 0.2299], ["H", 0.6667, 0.6667, 0.2299], ["H", 0.8333, 0.0, 0.2299], ["H", 0.6667, 0.1667, 0.2299], ["H", 0.8333, 0.5, 0.2299], ["H", 0.0, 0.8333, 0.2299], ["H", 0.0, 0.3333, 0.2299], ["O", 0.9295, 0.3132, 0.7653], ["Sr", 0.2047, 0.0493, 0.597], ["Sr", 0.0108, 0.0927, 0.8225], ["Sr", 0.6661, 0.7674, 0.8415], ["Sr", 0.9666, 0.6377, 0.5958], ["O", 0.4932, 0.9832, 0.5668], ["O", 0.4, 0.5838, 0.7894], ["O", 0.9464, 0.468, 0.8552], ["Sr", 0.9895, 0.4437, 0.7231], ["O", 0.8342, 0.5465, 0.7305], ["O", 0.1901, 0.3461, 0.5656], ["Sr", 0.0125, 0.3011, 0.5972], ["Sr", 0.1595, 0.5754, 0.8778], ["O", 0.5576, 0.9584, 0.6829], ["Sr", 0.2984, 0.3343, 0.6489], ["Al", 0.8475, 0.8988, 0.8913], ["Sr", 0.8067, 0.1603, 0.6493], ["O", 0.7664, 0.7184, 0.6238], ["O", 0.1378, 0.6545, 0.6934], ["Sr", 0.8475, 0.5998, 0.8806], ["O", 0.6209, 0.0848, 0.7859], ["O", 0.7664, 0.9226, 0.7991], ["O", 0.6506, 0.3342, 0.9691], ["O", 0.0492, 0.995, 0.9684], ["O", 0.3575, 0.6252, 0.8443], ["Sr", 0.019, 0.7783, 0.7131], ["O", 0.6789, 0.3605, 0.5681], ["O", 0.3426, 0.7002, 0.9677], ["O", 0.4869, 0.4752, 0.8308], ["O", 0.6198, 0.9562, 0.621], ["O", 0.5297, 0.9179, 0.8308], ["Sr", 0.9511, 0.3945, 0.811], ["O", 0.1839, 0.0244, 0.6862], ["Sr", 0.6262, 0.4946, 0.7029], ["O", 0.9238, 0.9398, 0.8598], ["O", 0.0032, 0.0115, 0.5687], ["O", 0.5566, 0.2242, 0.6956], ["O", 0.255, 0.7334, 0.8015], ["Sr", 0.0681, 0.7879, 0.9441], ["Sr", 0.9904, 0.8751, 0.6493], ["Sr", 0.4355, 0.2628, 0.9458], ["O", 0.4355, 0.5532, 0.6779], ["Sr", 0.6232, 0.7749, 0.6578], ["Al", 0.3411, 0.498, 0.8203], ["Al", 0.3492, 0.7797, 0.8327], ["O", 0.4255, 0.2259, 0.6275], ["O", 0.6814, 0.7276, 0.889], ["O", 0.2158, 0.571, 0.7484], ["Sr", 0.3739, 0.7069, 0.7101], ["O", 0.8206, 0.035, 0.9049], ["O", 0.3772, 0.1999, 0.8968], ["Sr", 0.6739, 0.6647, 0.9378], ["Sr", 0.8234, 0.2165, 0.8731], ["O", 0.4894, 0.5148, 0.567], ["O", 0.8389, 0.2081, 0.6954], ["Sr", 0.6313, 0.1676, 0.5957], ["O", 0.6524, 0.1967, 0.906], ["O", 0.1677, 0.8053, 0.6291], ["O", 0.3613, 0.184, 0.5666], ["Sr", 0.4269, 0.456, 0.8817], ["Sr", 0.8294, 0.0668, 0.7563], ["Sr", 0.6255, 0.9995, 0.9365], ["Al", 0.5656, 0.2822, 0.8924], ["Sr", 0.612, 0.5794, 0.7771], ["O", 0.1695, 0.319, 0.9675], ["O", 0.792, 0.6321, 0.8324], ["O", 0.3423, 0.6588, 0.5658], ["O", 0.0232, 0.1345, 0.6402], ["O", 0.2074, 0.4019, 0.9015], ["O", 0.4893, 0.4139, 0.7434], ["Sr", 0.7665, 0.8811, 0.5902], ["Sr", 0.3633, 0.8159, 0.5998], ["O", 0.9039, 0.3949, 0.6273], ["O", 0.8133, 0.6783, 0.5677], ["O", 0.015, 0.5219, 0.9687], ["O", 0.0763, 0.1334, 0.738], ["O", 0.6283, 0.4422, 0.9124], ["Sr", 0.1854, 0.9942, 0.8738], ["Sr", 0.1949, 0.3518, 0.7647], ["O", 0.8451, 0.6658, 0.9675], ["O", 0.0278, 0.6014, 0.9137], ["O", 0.0126, 0.4916, 0.5679], ["O", 0.168, 0.3541, 0.8141], ["Al", 0.6447, 0.4543, 0.8314], ["O", 0.6442, 0.381, 0.8008], ["Sr", 0.6912, 0.3234, 0.758], ["O", 0.49, 0.4897, 0.9667], ["Al", 0.5046, 0.9998, 0.7591], ["O", 0.6722, 0.8446, 0.9661], ["O", 0.1689, 0.8335, 0.5692], ["O", 0.459, 0.8216, 0.7554], ["Al", 0.324, 0.6818, 0.7741], ["O", 0.8382, 0.8126, 0.6875], ["Sr", 0.4284, 0.1255, 0.8088], ["Sr", 0.0176, 0.1343, 0.9355], ["Sr", 0.1949, 0.5161, 0.9405], ["O", 0.1919, 0.0267, 0.8258], ["Sr", 0.9888, 0.0796, 0.695], ["Al", 0.6465, 0.1224, 0.7015], ["O", 0.6352, 0.0921, 0.7349], ["O", 0.8354, 0.1751, 0.9649], ["O", 0.3815, 0.0597, 0.762], ["O", 0.8183, 0.1482, 0.5686], ["Al", 0.3297, 0.5029, 0.5801], ["Sr", 0.824, 0.3984, 0.9375], ["Sr", 0.0576, 0.7743, 0.8209], ["Sr", 0.3875, 0.0403, 0.6626], ["Al", 0.6823, 0.02, 0.811], ["O", 0.2945, 0.4992, 0.6134], ["Sr", 0.1223, 0.5794, 0.6503], ["Sr", 0.3272, 0.1654, 0.7267], ["O", 0.9774, 0.8794, 0.9102], ["Sr", 0.6072, 0.4701, 0.6021], ["O", 0.4682, 0.0229, 0.9677], ["O", 0.2355, 0.8079, 0.8539], ["O", 0.6165, 0.3517, 0.8602], ["O", 0.8198, 0.1602, 0.8289]]}, "structure_after_r2scan": {"lattice_angstrom": [[9.228, 5.328, 0.0], [-9.228, 5.328, 0.0], [0.0, 0.0, 51.216]], "sites_fractional": [["Si", 0.0027, 0.4983, 0.5366], ["Si", 0.1673, 0.834, 0.5371], ["Si", 0.0034, 0.0011, 0.537], ["Si", 0.1675, 0.3313, 0.534], ["Si", 0.3318, 0.665, 0.5337], ["Si", 0.3404, 0.1713, 0.5358], ["Si", 0.4977, 0.5007, 0.5346], ["Si", 0.6653, 0.8336, 0.5262], ["Si", 0.4971, 0.0002, 0.5356], ["Si", 0.6703, 0.3414, 0.5367], ["Si", 0.8331, 0.6704, 0.5359], ["Si", 0.8291, 0.1649, 0.5366], ["C", 0.1671, 0.6676, 0.5233], ["C", 0.3325, 0.0001, 0.5232], ["C", 0.1683, 0.1657, 0.5232], ["C", 0.3327, 0.4998, 0.5217], ["C", 0.4982, 0.8338, 0.5221], ["C", 0.5039, 0.3386, 0.5228], ["C", 0.6649, 0.6658, 0.5221], ["C", 0.8347, 0.0008, 0.5233], ["C", 0.6655, 0.1689, 0.524], ["C", 0.8373, 0.5043, 0.5237], ["C", 0.0009, 0.8349, 0.5237], ["C", 0.9982, 0.3297, 0.5234], ["Si", 0.1658, 0.6665, 0.4864], ["Si", 0.3328, 0.0003, 0.4865], ["Si", 0.1671, 0.1656, 0.4864], ["Si", 0.3326, 0.4991, 0.4855], ["Si", 0.4986, 0.8335, 0.4848], ["Si", 0.5005, 0.3339, 0.4862], ["Si", 0.6664, 0.6653, 0.4849], ["Si", 0.8348, 0.0011, 0.4854], ["Si", 0.6664, 0.1681, 0.4868], ["Si", 0.8347, 0.5009, 0.4867], ["Si", 0.0012, 0.8337, 0.4867], ["Si", 0.999, 0.3328, 0.4865], ["C", 0.1667, 0.5, 0.4737], ["C", 0.3333, 0.8333, 0.4737], ["C", 0.1667, 1.0, 0.4737], ["C", 0.3333, 0.3333, 0.4737], ["C", 0.5, 0.6667, 0.4737], ["C", 0.5, 0.1667, 0.4737], ["C", 0.6667, 0.5, 0.4737], ["C", 0.8333, 0.8333, 0.4737], ["C", 0.6667, 1.0, 0.4737], ["C", 0.8333, 0.3333, 0.4737], ["C", 0.0, 0.6667, 0.4737], ["C", 0.0, 0.1667, 0.4737], ["Si", 0.1667, 0.5, 0.4367], ["Si", 0.3333, 0.8333, 0.4367], ["Si", 0.1667, 1.0, 0.4367], ["Si", 0.3333, 0.3333, 0.4367], ["Si", 0.5, 0.6667, 0.4367], ["Si", 0.5, 0.1667, 0.4367], ["Si", 0.6667, 0.5, 0.4367], ["Si", 0.8333, 0.8333, 0.4367], ["Si", 0.6667, 1.0, 0.4367], ["Si", 0.8333, 0.3333, 0.4367], ["Si", 0.0, 0.6667, 0.4367], ["Si", 0.0, 0.1667, 0.4367], ["C", 0.1667, 0.6667, 0.4244], ["C", 0.3333, 0.0, 0.4244], ["C", 0.1667, 0.1667, 0.4244], ["C", 0.3333, 0.5, 0.4244], ["C", 0.5, 0.8333, 0.4244], ["C", 0.5, 0.3333, 0.4244], ["C", 0.6667, 0.6667, 0.4244], ["C", 0.8333, 0.0, 0.4244], ["C", 0.6667, 0.1667, 0.4244], ["C", 0.8333, 0.5, 0.4244], ["C", 0.0, 0.8333, 0.4244], ["C", 0.0, 0.3333, 0.4244], ["Si", 0.1667, 0.6667, 0.3876], ["Si", 0.3333, 0.0, 0.3876], ["Si", 0.1667, 0.1667, 0.3876], ["Si", 0.3333, 0.5, 0.3876], ["Si", 0.5, 0.8333, 0.3876], ["Si", 0.5, 0.3333, 0.3876], ["Si", 0.6667, 0.6667, 0.3876], ["Si", 0.8333, 0.0, 0.3876], ["Si", 0.6667, 0.1667, 0.3876], ["Si", 0.8333, 0.5, 0.3876], ["Si", 0.0, 0.8333, 0.3876], ["Si", 0.0, 0.3333, 0.3876], ["C", 1.0, 0.5, 0.3754], ["C", 0.1667, 0.8333, 0.3754], ["C", 0.0, 0.0, 0.3754], ["C", 0.1667, 0.3333, 0.3754], ["C", 0.3333, 0.6667, 0.3754], ["C", 0.3333, 0.1667, 0.3754], ["C", 0.5, 0.5, 0.3754], ["C", 0.6667, 0.8333, 0.3754], ["C", 0.5, 1.0, 0.3754], ["C", 0.6667, 0.3333, 0.3754], ["C", 0.8333, 0.6667, 0.3754], ["C", 0.8333, 0.1667, 0.3754], ["Si", 1.0, 0.5, 0.3384], ["Si", 0.1667, 0.8333, 0.3384], ["Si", 0.0, 0.0, 0.3384], ["Si", 0.1667, 0.3333, 0.3384], ["Si", 0.3333, 0.6667, 0.3384], ["Si", 0.3333, 0.1667, 0.3384], ["Si", 0.5, 0.5, 0.3384], ["Si", 0.6667, 0.8333, 0.3384], ["Si", 0.5, 1.0, 0.3384], ["Si", 0.6667, 0.3333, 0.3384], ["Si", 0.8333, 0.6667, 0.3384], ["Si", 0.8333, 0.1667, 0.3384], ["C", 0.1667, 0.6667, 0.3261], ["C", 0.3333, 0.0, 0.3261], ["C", 0.1667, 0.1667, 0.3261], ["C", 0.3333, 0.5, 0.3261], ["C", 0.5, 0.8333, 0.3261], ["C", 0.5, 0.3333, 0.3261], ["C", 0.6667, 0.6667, 0.3261], ["C", 0.8333, 0.0, 0.3261], ["C", 0.6667, 0.1667, 0.3261], ["C", 0.8333, 0.5, 0.3261], ["C", 0.0, 0.8333, 0.3261], ["C", 0.0, 0.3333, 0.3261], ["H", 0.1667, 0.6667, 0.3052], ["H", 0.3333, 0.0, 0.3052], ["H", 0.1667, 0.1667, 0.3052], ["H", 0.3333, 0.5, 0.3052], ["H", 0.5, 0.8333, 0.3052], ["H", 0.5, 0.3333, 0.3052], ["H", 0.6667, 0.6667, 0.3052], ["H", 0.8333, 0.0, 0.3052], ["H", 0.6667, 0.1667, 0.3052], ["H", 0.8333, 0.5, 0.3052], ["H", 0.0, 0.8333, 0.3052], ["H", 0.0, 0.3333, 0.3052], ["Si", 0.9991, 0.4987, 0.9994], ["Si", 0.1637, 0.8302, 0.0084], ["Si", 0.0091, 0.9966, 0.9981], ["Si", 0.165, 0.332, 0.999], ["Si", 0.3399, 0.6765, 0.9979], ["Si", 0.3309, 0.1672, 0.0089], ["Si", 0.4942, 0.4979, 0.9979], ["Si", 0.669, 0.832, 0.9976], ["Si", 0.4984, 0.0051, 0.9983], ["Si", 0.6682, 0.3328, 0.9998], ["Si", 0.8307, 0.6604, 0.9992], ["Si", 0.8336, 0.1648, 0.9969], ["C", 0.1685, 0.6661, 0.0124], ["C", 0.3313, 0.999, 0.0136], ["C", 0.1649, 0.1664, 0.0131], ["C", 0.3316, 0.5025, 0.011], ["C", 0.5043, 0.8396, 0.0112], ["C", 0.4995, 0.3332, 0.0124], ["C", 0.6643, 0.663, 0.0111], ["C", 0.8391, 0.9994, 0.0099], ["C", 0.6674, 0.1658, 0.0115], ["C", 0.8334, 0.4983, 0.0126], ["C", 0.9966, 0.8291, 0.013], ["C", 0.9985, 0.3314, 0.0115], ["Si", 0.1667, 0.6653, 0.0497], ["Si", 0.334, 0.9996, 0.051], ["Si", 0.1651, 0.1671, 0.05], ["Si", 0.3335, 0.5016, 0.0481], ["Si", 0.5021, 0.8348, 0.0481], ["Si", 0.5006, 0.3346, 0.0498], ["Si", 0.6654, 0.6658, 0.0481], ["Si", 0.8343, 0.0001, 0.0476], ["Si", 0.6682, 0.166, 0.0483], ["Si", 0.8331, 0.4989, 0.0488], ["Si", 0.9977, 0.8319, 0.0499], ["Si", 0.9988, 0.3326, 0.0483], ["C", 0.1667, 0.5, 0.0613], ["C", 0.3333, 0.8333, 0.0613], ["C", 0.1667, 1.0, 0.0613], ["C", 0.3333, 0.3333, 0.0613], ["C", 0.5, 0.6667, 0.0613], ["C", 0.5, 0.1667, 0.0613], ["C", 0.6667, 0.5, 0.0613], ["C", 0.8333, 0.8333, 0.0613], ["C", 0.6667, 1.0, 0.0613], ["C", 0.8333, 0.3333, 0.0613], ["C", 0.0, 0.6667, 0.0613], ["C", 0.0, 0.1667, 0.0613], ["Si", 0.1667, 0.5, 0.0983], ["Si", 0.3333, 0.8333, 0.0983], ["Si", 0.1667, 1.0, 0.0983], ["Si", 0.3333, 0.3333, 0.0983], ["Si", 0.5, 0.6667, 0.0983], ["Si", 0.5, 0.1667, 0.0983], ["Si", 0.6667, 0.5, 0.0983], ["Si", 0.8333, 0.8333, 0.0983], ["Si", 0.6667, 1.0, 0.0983], ["Si", 0.8333, 0.3333, 0.0983], ["Si", 0.0, 0.6667, 0.0983], ["Si", 0.0, 0.1667, 0.0983], ["C", 0.1667, 0.6667, 0.1106], ["C", 0.3333, 0.0, 0.1106], ["C", 0.1667, 0.1667, 0.1106], ["C", 0.3333, 0.5, 0.1106], ["C", 0.5, 0.8333, 0.1106], ["C", 0.5, 0.3333, 0.1106], ["C", 0.6667, 0.6667, 0.1106], ["C", 0.8333, 0.0, 0.1106], ["C", 0.6667, 0.1667, 0.1106], ["C", 0.8333, 0.5, 0.1106], ["C", 0.0, 0.8333, 0.1106], ["C", 0.0, 0.3333, 0.1106], ["Si", 0.1667, 0.6667, 0.1475], ["Si", 0.3333, 0.0, 0.1475], ["Si", 0.1667, 0.1667, 0.1475], ["Si", 0.3333, 0.5, 0.1475], ["Si", 0.5, 0.8333, 0.1475], ["Si", 0.5, 0.3333, 0.1475], ["Si", 0.6667, 0.6667, 0.1475], ["Si", 0.8333, 0.0, 0.1475], ["Si", 0.6667, 0.1667, 0.1475], ["Si", 0.8333, 0.5, 0.1475], ["Si", 0.0, 0.8333, 0.1475], ["Si", 0.0, 0.3333, 0.1475], ["C", 1.0, 0.5, 0.1597], ["C", 0.1667, 0.8333, 0.1597], ["C", 0.0, 0.0, 0.1597], ["C", 0.1667, 0.3333, 0.1597], ["C", 0.3333, 0.6667, 0.1597], ["C", 0.3333, 0.1667, 0.1597], ["C", 0.5, 0.5, 0.1597], ["C", 0.6667, 0.8333, 0.1597], ["C", 0.5, 1.0, 0.1597], ["C", 0.6667, 0.3333, 0.1597], ["C", 0.8333, 0.6667, 0.1597], ["C", 0.8333, 0.1667, 0.1597], ["Si", 1.0, 0.5, 0.1966], ["Si", 0.1667, 0.8333, 0.1966], ["Si", 0.0, 0.0, 0.1966], ["Si", 0.1667, 0.3333, 0.1966], ["Si", 0.3333, 0.6667, 0.1966], ["Si", 0.3333, 0.1667, 0.1966], ["Si", 0.5, 0.5, 0.1966], ["Si", 0.6667, 0.8333, 0.1966], ["Si", 0.5, 1.0, 0.1966], ["Si", 0.6667, 0.3333, 0.1966], ["Si", 0.8333, 0.6667, 0.1966], ["Si", 0.8333, 0.1667, 0.1966], ["C", 0.1667, 0.6667, 0.209], ["C", 0.3333, 0.0, 0.209], ["C", 0.1667, 0.1667, 0.209], ["C", 0.3333, 0.5, 0.209], ["C", 0.5, 0.8333, 0.209], ["C", 0.5, 0.3333, 0.209], ["C", 0.6667, 0.6667, 0.209], ["C", 0.8333, 0.0, 0.209], ["C", 0.6667, 0.1667, 0.209], ["C", 0.8333, 0.5, 0.209], ["C", 0.0, 0.8333, 0.209], ["C", 0.0, 0.3333, 0.209], ["H", 0.1667, 0.6667, 0.2299], ["H", 0.3333, 0.0, 0.2299], ["H", 0.1667, 0.1667, 0.2299], ["H", 0.3333, 0.5, 0.2299], ["H", 0.5, 0.8333, 0.2299], ["H", 0.5, 0.3333, 0.2299], ["H", 0.6667, 0.6667, 0.2299], ["H", 0.8333, 0.0, 0.2299], ["H", 0.6667, 0.1667, 0.2299], ["H", 0.8333, 0.5, 0.2299], ["H", 0.0, 0.8333, 0.2299], ["H", 0.0, 0.3333, 0.2299], ["O", 0.8831, 0.2758, 0.7649], ["Sr", 0.1995, 0.0437, 0.5959], ["Sr", 0.9827, 0.04, 0.8201], ["Sr", 0.6404, 0.7165, 0.8416], ["Sr", 0.9558, 0.6327, 0.5949], ["O", 0.4896, 0.9776, 0.5667], ["O", 0.3778, 0.5358, 0.7892], ["O", 0.9153, 0.3968, 0.8571], ["Sr", 0.9527, 0.428, 0.7267], ["O", 0.7851, 0.5323, 0.736], ["O", 0.1882, 0.3446, 0.5659], ["Sr", 0.0088, 0.3002, 0.5974], ["Sr", 0.1329, 0.5167, 0.8778], ["O", 0.5415, 0.9508, 0.679], ["Sr", 0.2824, 0.3309, 0.6482], ["Al", 0.825, 0.854, 0.8914], ["Sr", 0.7861, 0.1457, 0.65], ["O", 0.7554, 0.7081, 0.6236], ["O", 0.0961, 0.6333, 0.696], ["Sr", 0.829, 0.5485, 0.8807], ["O", 0.5896, 0.0305, 0.785], ["O", 0.7326, 0.8638, 0.7972], ["O", 0.6555, 0.3377, 0.9689], ["O", 0.0559, 0.9908, 0.9681], ["O", 0.3251, 0.5713, 0.844], ["Sr", 0.9731, 0.7644, 0.7141], ["O", 0.6778, 0.3574, 0.5682], ["O", 0.3397, 0.6994, 0.967], ["O", 0.4632, 0.4324, 0.8325], ["O", 0.6163, 0.944, 0.6196], ["O", 0.4994, 0.8654, 0.8304], ["Sr", 0.9286, 0.3444, 0.8115], ["O", 0.1584, 0.0018, 0.6862], ["Sr", 0.5767, 0.4523, 0.7053], ["O", 0.8883, 0.9146, 0.8596], ["O", 0.997, 0.0053, 0.5687], ["O", 0.5293, 0.1996, 0.6983], ["O", 0.2255, 0.6785, 0.8011], ["Sr", 0.059, 0.7562, 0.943], ["Sr", 0.9767, 0.8756, 0.6488], ["Sr", 0.4314, 0.2392, 0.9469], ["O", 0.4148, 0.536, 0.6799], ["Sr", 0.6042, 0.76, 0.6575], ["Al", 0.3168, 0.4476, 0.82], ["Al", 0.3186, 0.7253, 0.8325], ["O", 0.4067, 0.2169, 0.6282], ["O", 0.6587, 0.6826, 0.8887], ["O", 0.1874, 0.5196, 0.7482], ["Sr", 0.3368, 0.6719, 0.7107], ["O", 0.8023, 0.9851, 0.9081], ["O", 0.3578, 0.1484, 0.8983], ["Sr", 0.6681, 0.6388, 0.9381], ["Sr", 0.7925, 0.1423, 0.8718], ["O", 0.4907, 0.5166, 0.5669], ["O", 0.8142, 0.1953, 0.6969], ["Sr", 0.6368, 0.1614, 0.5945], ["O", 0.6408, 0.1552, 0.9055], ["O", 0.1538, 0.7989, 0.6298], ["O", 0.3612, 0.1851, 0.5668], ["Sr", 0.4093, 0.4092, 0.883], ["Sr", 0.8, 0.0311, 0.7557], ["Sr", 0.6098, 0.9668, 0.9381], ["Al", 0.5464, 0.234, 0.8926], ["Sr", 0.5986, 0.5435, 0.7755], ["O", 0.1585, 0.3079, 0.968], ["O", 0.7698, 0.5796, 0.8326], ["O", 0.3427, 0.6585, 0.5657], ["O", 0.0146, 0.1398, 0.6425], ["O", 0.1904, 0.3558, 0.9045], ["O", 0.4386, 0.3601, 0.7443], ["Sr", 0.7525, 0.8628, 0.589], ["Sr", 0.3541, 0.8097, 0.5999], ["O", 0.8806, 0.38, 0.6268], ["O", 0.8102, 0.6779, 0.5669], ["O", 0.0112, 0.5123, 0.9682], ["O", 0.043, 0.0782, 0.7392], ["O", 0.6109, 0.398, 0.9118], ["Sr", 0.1616, 0.9477, 0.8733], ["Sr", 0.19, 0.3077, 0.7634], ["O", 0.8466, 0.666, 0.968], ["O", 0.0174, 0.5629, 0.9135], ["O", 0.0117, 0.491, 0.568], ["O", 0.146, 0.3015, 0.8124], ["Al", 0.6154, 0.4041, 0.8314], ["O", 0.6038, 0.3302, 0.8005], ["Sr", 0.6469, 0.2697, 0.7584], ["O", 0.4799, 0.4752, 0.9667], ["Al", 0.4708, 0.9461, 0.7588], ["O", 0.6684, 0.8252, 0.9663], ["O", 0.1654, 0.8309, 0.569], ["O", 0.4287, 0.7693, 0.755], ["Al", 0.2974, 0.6292, 0.774], ["O", 0.8199, 0.8185, 0.6862], ["Sr", 0.4027, 0.0712, 0.81], ["Sr", 0.0154, 0.1237, 0.9348], ["Sr", 0.1963, 0.5027, 0.9412], ["O", 0.1624, 0.9728, 0.8255], ["Sr", 0.9761, 0.0772, 0.6951], ["Al", 0.6206, 0.0973, 0.7014], ["O", 0.5943, 0.0382, 0.7336], ["O", 0.828, 0.1625, 0.9649], ["O", 0.3475, 0.0047, 0.7629], ["O", 0.8189, 0.1459, 0.5682], ["Al", 0.3293, 0.5022, 0.5797], ["Sr", 0.8172, 0.3582, 0.9373], ["Sr", 0.0321, 0.724, 0.8187], ["Sr", 0.3651, 0.0282, 0.662], ["Al", 0.6506, 0.9622, 0.8097], ["O", 0.2977, 0.498, 0.613], ["Sr", 0.0831, 0.5704, 0.6523], ["Sr", 0.2951, 0.1112, 0.7275], ["O", 0.9556, 0.8208, 0.9067], ["Sr", 0.5899, 0.4496, 0.6023], ["O", 0.4684, 0.024, 0.968], ["O", 0.201, 0.7507, 0.8532], ["O", 0.5838, 0.2967, 0.8597], ["O", 0.7915, 0.1063, 0.8261]]}, "definitions": "The barrier for holes is the channel's valence edge less the insulator's, and that for electrons is the insulator's conduction edge less the channel's. By our own rule, the glass's valence edge passes over one filled level for every 20 anions, which in oxides usually puts it 0.2 to 0.7 eV under the highest, and with nitrogen can put it further. Its conduction edge passes over up to as many empty levels that are spread over fewer than ten atoms.", "run_times": ["r²SCAN and HSE06 on the channel's crystal (8 atoms): 8 s on 16 vCPUs (Intel Xeon).", "melt, quench and vibrations of the glass with PET-MAD, 6 runs (105 atoms): 1,555 to 2,218 s each on 4 vCPUs (AMD EPYC).", "r²SCAN relaxation of the glass in the DFT code, 6 runs (105 atoms): 125 to 516 s each on 16 vCPUs (AMD EPYC, Intel Xeon).", "levels of the glass in the DFT code, once with HSE06 and twice with dielectric-dependent PBE0, 6 runs (105 atoms): 268 to 539 s each on 16 vCPUs (AMD EPYC, Intel Xeon).", "melt and quench of the insulator on the channel with PET-MAD, 10 runs (285 atoms): 1,040 to 2,829 s each on 16 vCPUs (AMD EPYC).", "r²SCAN relaxation of the stack in the DFT code, 10 runs (381 atoms): 298 to 1,256 s each on 16 vCPUs (Intel Xeon)."]}